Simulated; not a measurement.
{"formula": "PrTeCl", "space_group": "P4/nmm", "property": "effective masses", "method": {"name": "r²SCAN+rVV10 without spin–orbit coupling or phonons, as the bare bands' conductivity masses, averaged over each edge's carriers at 300 K", "program": "Our DFT code and BoltzTraP2 26.3.1", "known_error": "We have no test with 4f electrons in the core, and in our tests against HSE06 with spin–orbit coupling, r²SCAN's mean masses were 8% off for the electrons of 12 semiconductors and 13% off for the holes of nine, which were mostly too light."}, "notes": ["A carrier's mass is the harmonic mean over directions.", "The distance to the next band is the least at one k-point, among the states within 0.1 eV of the edge.", "Spin–orbit coupling on its heavy atoms can change the masses markedly.", "Real 4f levels, which are left out, can lie within the gap, and then take the place of a band edge.", "Spin–orbit coupling splits a degenerate valence top, and can make the holes' density-of-states mass lighter.", "The remaining notes are on the crystal's structure and ground state.", "Pr is calculated as trivalent, with its 4f electrons held in the core, so their moment and levels are left out. Its PAW file is pslibrary's, regenerated with an added f projector that was set by agreement with VASP.", "With spin–orbit coupling a gap in r²SCAN+rVV10 is usually too narrow, so it needn't be nearer the real one than the gap without.", "The ground state's values with spin–orbit coupling are our DFT code's without it, plus the changes that VASP finds in r²SCAN, since our DFT code can't add it with our PAW files that hold 4f electrons in the core."], "caution": "The crystal's structure or ground state is in some doubt; see the notes after the results.", "structure": {"origin_choice": 2, "cell": {"a": 4.484, "c": 8.239}, "sites": [["Pr", "2c", 0.25, 0.25, 0.2397], ["Te", "2c", 0.25, 0.25, 0.6363], ["Cl", "2a", 0.75, 0.25, 0]], "relaxed_in": "r²SCAN+rVV10", "starting_structure": "a calculated one from the Materials Project"}, "values": {"electron_mass_mₑ": 0.38, "electron_masses_by_direction_mₑ": {"in the ab plane": 0.3, "along c": 0.82}, "electron_density_of_states_mass_mₑ": 0.42, "effective_density_of_conduction_states_at_300_K_per_cm3": 6.8e+18, "conduction_bottom_at": "Γ", "distance_to_the_next_conduction_band_eV": 1.37, "hole_mass_mₑ": 0.42, "hole_masses_by_direction_mₑ": {"in the ab plane": 0.3, "along c": 2.4}, "hole_density_of_states_mass_mₑ": 1.1, "effective_density_of_valence_states_at_300_K_per_cm3": 2.9e+19, "valence_top_at": "Γ", "distance_to_the_next_valence_band_eV": 0.0}, "ground_state": {"method": "r²SCAN+rVV10", "program": "our DFT code", "energy_above_hull_meV_per_atom": 0, "magnetic_order_without_4f_moments": "none"}, "notes_on_the_results": {"notes": ["Two bands meet at the valence top.", "The remaining notes are on the crystal's structure and ground state.", "The ground state's band edges weren't searched for again with spin–orbit coupling, so its gap with that may be too wide.", "At its size, the gap in r²SCAN+rVV10 is typically 20 to 40% too narrow, by our tests, and can be under half the real one."]}, "run_times": {"this_property": ["Our DFT code, r²SCAN+rVV10 single point with band energies, 4 runs (6 atoms, 128 k-points): from 6 s (bands at 1 k-point) to 15 s (bands at 138 k-points) on 4 vCPUs (AMD EPYC), summing to 43 s.", "Our DFT code, r²SCAN+rVV10 single point with band energies, 3 runs (6 atoms, 128 k-points): from 6 s to 7 s (both of those: bands at 320 k-points) on 16 vCPUs (AMD EPYC), summing to 20 s.", "BoltzTraP2, band interpolation and Boltzmann transport (6 atoms, 4 bands, 509 irreducible k-points): 11 s on 4 vCPUs (AMD EPYC).", "Together these used 8.9 vCPU-minutes."]}}